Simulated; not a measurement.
{"film": "amorphous In–Ga–Zn oxide (In:Ga:Zn = 1:3:6)", "defect": "two H in an oxygen vacancy", "series": "Pairs of H in oxygen vacancies in amorphous In–Ga–Zn oxide (In:Ga:Zn = 1:3:6), from site to site", "method": "Plane-wave PAW DFT in our DFT code, at the one k-point (¼, ¼, ¼) and at the film's own fixed lattice. r²SCAN found the structures, with the middle of a smooth cutoff at 330 eV in the searches and then at 540 eV. HSE06, DD-PBE0 and HISS are single points at those structures, at 510 eV. DD-PBE0 has 1/ε∞ = 0.288 of exact exchange, by the film's calculated ε∞, and HISS is a double range-separated hybrid. An even number of electrons was relaxed without spin, and then tested for a lower magnetic state in r²SCAN, but in the hybrids only at saddles with a narrow gap. \"HSE06, relaxed\" is no single point, but has each structure converged again in HSE06. At each charge DFT relaxed starting structures about the site, and for a full shell that stayed there a learned potential proposed more. The lowest form at the site was taken, which needn't be the lowest in the cell. Where hops were searched, it then settled, step by step, into any lower minimum that it reaches with its electrons kept, either over less than 0.2 eV or, if that minimum is no hop away, by a way no higher than its lowest hop. Values are for the settled form unless they say otherwise. At charge 0 only forms with both H on metals were searched, and others may lie lower. At +2, which was searched less widely, the pair is H₂, or one H on metal with a hydroxyl near it. A formation energy has the Fermi level at the conduction edge, counts O from ½O₂ and H from ½H₂ at rest, and has Kumagai and Oba's correction for a charge's images. A level (q/q′) is the Fermi level at which those charges tie. Levels are counted from the same method's conduction edge in the perfect cell, with its atoms at rest, so a negative one is in the gap and a positive one in the band. That edge is at Γ, from a 2×2×2 mesh. Electrons that spread over more than a quarter of the atoms are the band's, and give no value. Atoms' shares and charges, lengths and harmonic wavenumbers are r²SCAN's. A free energy adds the ideal gas and three modes for each atom that comes or goes, and no other change in the film's vibrations or edges. To see whether the glass itself had relaxed, each full shell's form was undone, with any missing O put back in the best of up to 25 holes. A form one hop away wasn't, and may include such a gain. It's the end of one of the lowest few hops, and others may end lower. In, Ga and Zn count as bonded to O within 2.65, 2.35 and 2.5 Å, and to H within 2.45, 2.2 and 2.25. A bond to O is broken or made if it passes that by 0.15 Å on both sides. Coordinates are in Å from the O, the vacant site, the H or the middle of two H.", "film's_making": "The film is modelled by 8 cubic, periodic and stoichiometric cells of 154 atoms, with no surface and no hydrogen of their own. A learned potential cooled each from a melt, at 10 K/ps from 1,900 to 700 K, at no pressure. r²SCAN relaxed the cells to zero pressure, though a cube keeps a shear stress of about 1 GPa, and aged them: it put a vacancy (neutral, and +2) or a proton at each O, or a hydride beside each metal atom, relaxed, undid that and relaxed again, and kept any form that was over 0.04 eV lower with no O–O or metal–metal bond. A wider search can still find lower ones. A sputtered or ALD film isn't made so, and its structure may differ.", "known_errors": "At 34 sites r²SCAN's search was repeated with twice the effort and another seed. Of their 60 forms, 49 kept their energy within 0.05 eV. Seven came out lower, by up to 0.4 eV (about 30% of r²SCAN's gap), and four higher, by up to 0.75. Forms in five compositions were relaxed again in cells eight times as large, in r²SCAN at the lower cutoff and with no new search. Some bare vacancies then gave their electrons to the band, and fell by 0.4 to 1.5 eV (30% of r²SCAN's gap or more), so the small cell can hold forms that a film wouldn't. They were all three neutral ones whose filled level lay within 0.3 eV of the conduction edge, three of 13 from there to 0.7, and seven of nine at +1 within 0.6, but none of 13 deeper forms. With electrons kept at the defect, 39 levels moved by 0.05 eV (root mean square; 4% of that gap), and 81 formation energies by 0.06, but 20 others, in which more than five atoms move over 0.5 Å, by 0.18 (15%). At the same structures, 16 r²SCAN levels differed in VASP by 0.04 eV, and 40 formation energies by 0.07 (root mean squares; 3 and 5% of the gap). From each method's conduction edge, 29 levels lay on average 0.57 eV higher in r²SCAN than in the RPA with G₀W₀'s edge, and 0.40 higher in HSE06 (19 and 14% of G₀W₀'s gap). DD-PBE0's and HISS's differed from the RPA's by 2 and 5% of it (root mean squares), though their gaps are 17% wider.", "lab_check": "We found no measured thermodynamic level or formation energy of this defect in an amorphous film, so those and their trends with composition are unchecked. HSE06's gap of amorphous InGaZnO₄ is 21% under measured ones, and DD-PBE0's and HISS's are 8 to 9% over.", "cell": {"atoms": "In7 Ga21 Zn42 O84", "side_Å": 12.36, "film's_density_g/cm³": 5.44}, "site": "cell 5, site 106 (GaZn3), an O that was chosen at random, apart from its cell's others", "that_O_in_the_perfect_film": {"its_metals_(and_how_many_O_each_has)": "Ga at 1.83 Å (4 O), Zn at 1.94 Å (4 O), Zn at 1.94 Å (4 O), Zn at 2.40 Å (5 O)", "Bader_charge_e": -1.3, "electron's_potential_energy_over_the_mean_at_O_eV": -0.02, "atoms_within_3.5_Å_xyz": "O 0.00 0.00 0.00; Ga -1.33 0.82 -0.96; Zn 0.42 0.55 1.81; Zn -0.03 -1.94 -0.06; Zn 1.37 1.81 -0.80; O 2.16 1.28 1.05; O -0.17 1.73 -2.18; O 0.04 -2.19 1.86; O -2.25 1.87 0.24; O -2.51 -0.28 -1.82; O -1.23 -2.58 -1.55; O 2.93 -0.83 -1.33; O -0.12 2.29 2.63"}, "cell's_gap_eV": {"r²SCAN": 1.35, "HSE06": 2.53, "DD-PBE0": 3.6, "HISS": 3.42, "HSE06, relaxed": 2.58}, "calculated_static_permittivity_in_the_correction": 11.7, "charges": [{"charge": "+2", "starting_structures": "31, of which 1 went to another place or bonding", "hydrogen_is": "one H on metal and a hydroxyl", "hydrogen": [{"nearest_O_Å": 2.643, "its_metals": "Ga at 1.62 Å (3 O), Zn at 1.72 Å (3 O)", "other_H_Å": 3.167, "Bader_charge_e": -0.43}, {"nearest_O_Å": 0.984, "next_O_Å": 1.87, "between_those_O_Å": 2.76, "nearest_O's_metals": "Ga at 1.92 Å (3 O), Zn at 2.09 Å (4 O), Zn at 2.11 Å (4 O)", "other_H_Å": 3.167, "Bader_charge_e": 0.63}], "from_the_chosen_site_Å": 0.88, "film's_change": {"furthest_move": "O by 1.38 Å", "move_over_0.5_Å": "3 O and 1 Ga", "bonds_broken": "2 Ga–O", "bonds_made": "1 Zn–O"}, "H's_wavenumbers_cm⁻¹": [3401, 1747, 1088, 1021, 786, 672], "formation_energy_eV": {"r²SCAN": 2.88, "HSE06": 3.23, "DD-PBE0": 4.15, "HISS": 4.15, "HSE06, relaxed": 3.26}, "of_which_the_images'_correction_in_r²SCAN_eV": 0.49, "to_add_for_a_free_energy_eV": {"for its O, against 0.2 bar of O₂": {"100 °C": -0.39}, "for its H, against 0.05 bar of H₂": {"100 °C": 0.77}, "note": "Those two gases can't be in equilibrium together. In H₂, water sets a far lower potential for O, which wasn't calculated."}}, {"charge": "+1", "starting_structures": "2, of which 2 gave electrons to the conduction band", "no_form": "r²SCAN found none here, and the hybrids weren't tried."}, {"charge": "0", "starting_structures": "39", "hydrogen_is": "two H on metals", "hydrogen": [{"nearest_O_Å": 2.399, "its_metals": "Zn at 1.75 Å (3 O), In at 1.91 Å (5 O)", "other_H_Å": 2.4, "Bader_charge_e": -0.44}, {"nearest_O_Å": 2.76, "its_metals": "Ga at 1.61 Å (3 O), Zn at 1.76 Å (3 O)", "other_H_Å": 2.4, "Bader_charge_e": -0.46}], "from_the_chosen_site_Å": 1.15, "film's_change": {"furthest_move": "O by 1.24 Å", "move_over_0.5_Å": "2 O and 1 Zn", "bonds_broken": "1 Ga–O and 1 Zn–O", "bonds_made": "1 Zn–O"}, "H's_wavenumbers_cm⁻¹": [1792, 1305, 1104, 935, 644, 546], "formation_energy_eV": {"r²SCAN": 3.98, "HSE06": 3.87, "DD-PBE0": 3.89, "HISS": 4.04, "HSE06, relaxed": 3.87}, "to_add_for_a_free_energy_eV": {"for its O, against 0.2 bar of O₂": {"100 °C": -0.39}, "for its H, against 0.05 bar of H₂": {"100 °C": 0.62}, "note": "Those two gases can't be in equilibrium together. In H₂, water sets a far lower potential for O, which wasn't calculated."}}], "level_(+2/0)_from_the_conduction_edge_eV": {"r²SCAN": 0.55, "HSE06": 0.32, "DD-PBE0": -0.13, "HISS": -0.05, "HSE06, relaxed": 0.3}, "stable_charge_at_the_conduction_edge,_before_any_hop": {"r²SCAN": "+2", "HSE06": "+2", "DD-PBE0": "0", "HISS": "0", "HSE06, relaxed": "+2"}, "those_methods_agree_on_it": false, "formation_energy_of_this_site's_vacancy_with_no_H,_before_any_settling_elsewhere,_by_charge_eV": {"+2": {"r²SCAN": 3.72, "HSE06": 4.01, "DD-PBE0": 4.95, "HISS": 5.0, "HSE06, relaxed": 4.05}, "0": {"r²SCAN": 3.63, "HSE06": 3.46, "DD-PBE0": 3.55, "HISS": 3.87, "HSE06, relaxed": 3.46}}, "energy_of_filling_it_from_H₂,_for_each_H,_with_electrons_at_the_conduction_edge_eV": {"from charge 0 to 0": {"r²SCAN": 0.18, "HSE06": 0.21, "DD-PBE0": 0.17, "HISS": 0.08, "HSE06, relaxed": 0.21}, "from charge +2 to 0": {"r²SCAN": 0.13, "HSE06": -0.07, "DD-PBE0": -0.53, "HISS": -0.48, "HSE06, relaxed": -0.09}}, "note_on_the_runs": "A run of rough relaxations has up to four, with the time of all and the steps of the longest.", "run_times": ["rough r²SCAN relaxations of a search, in our DFT code, 28 runs (154 to 155 atoms): 78 to 601 s each on 8 vCPUs (AMD EPYC).", "relaxations with a learned potential, and not DFT, 2 runs (155 atoms): 6 to 7 s each on one shared H100.", "r²SCAN relaxation and single point, in our DFT code, 3 runs (154 to 155 atoms): 210 to 259 s each on 8 vCPUs (AMD EPYC).", "single points in HSE06, DD-PBE0, HISS, with the search for lower states, in our DFT code, 3 runs (154 to 155 atoms): 37 to 50 s each on one H200.", "HSE06 relaxation and single point, in our DFT code, 3 runs (154 to 155 atoms): 19 to 20 s each on one H200.", "r²SCAN force constants by finite differences, in our DFT code, 3 runs (154 to 155 atoms): 259 to 599 s each on 8 vCPUs (AMD EPYC).", "the molecule O₂ in each method, in our DFT code (2 atoms): 270 s on 8 vCPUs (AMD EPYC).", "the molecule H₂ in each method, in our DFT code (2 atoms): 46 s on one H200.", "rough r²SCAN relaxations of a search, in our DFT code (154 atoms): 81 s on 4 vCPUs (Intel Xeon).", "r²SCAN relaxation and single point, in our DFT code (154 atoms): 11 s on one H200.", "single points in r²SCAN, HSE06, DD-PBE0, HISS, with the search for lower states, in our DFT code (154 atoms): 94 s on one H200.", "single points in HSE06, with the search for lower states, in our DFT code (154 atoms): 34 s on one H200."]}